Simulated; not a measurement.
{"formula": "Pb(XeF2)3(PF6)2", "space_group": "C2/m", "property": "orbital make-up of the electronic states", "method": {"name": "r²SCAN+rVV10, with Löwdin's projections of the states", "program": "our DFT code", "known_error": "In our tests on 61 crystals, our DFT code and VASP agreed within 0.05 eV on a centre and 1 point on a share nine times in ten, but another choice of orbitals often changes a share by 10 to 60% of itself, and typically moves a centre by 0.1 eV, or by 0.3 for an early metal's d and 0.7 for a metal's p."}, "notes": ["Our DFT code projects the states on free atoms' orbitals, made orthogonal by Löwdin's method, and our own script averages over energy, so counts and shares are approximate.", "A shell's centre is the mean energy of the middle 80% of its filled states, over all its element's atoms, and its marks are the means around their 10% and 90% points. Its count includes its share of the bonds, so a formally empty shell has one too.", "What a shell has below the lowest energy that is counted, as in the 2s bands of N, O and F, is left out, so its count can be short.", "Energies are from the valence-band top, and states are counted down to −12 eV, or −17 for Pb 6s. A shell may have gaps between its marks, so its centre is a mean and needn't be a level. Weight in a distant band can pull a mark far out, and the centre too.", "The shares of the highest filled and the lowest empty state are means over any states that are degenerate with them. Those within 0.3 eV can differ, since a flatter band nearby can outweigh that state.", "The rest of the states lies in shells that aren't named, such as most elements' outer s, or in no orbital, as between the atoms.", "These states are calculated without spin–orbit coupling, which would split Pb 6p and Xe 5p.", "The remaining notes are on the crystal's structure and ground state.", "Without spin–orbit coupling, the gap in r²SCAN+rVV10 of a halide of Tl or Pb is typically about 10% too narrow.", "With spin–orbit coupling a gap in r²SCAN+rVV10 is usually too narrow, so it needn't be nearer the real one than the gap without."], "caution": "The crystal's structure or ground state is in some doubt; see the notes after the results.", "structure": {"cell": {"a": 12.204, "b": 11.957, "c": 10.557, "beta": 99.57}, "sites": [["Pb", "4i", 0.2148, 0, 0.7191], ["P", "4e", 0.25, 0.25, 0], ["P", "4i", 0.2974, 0, 0.4022], ["Xe", "2a", 0, 0, 0], ["Xe", "2b", 0, 0.5, 0], ["Xe", "8j", 0.0563, 0.2383, 0.334], ["F", "4i", 0.0333, 0, 0.8187], ["F", "4i", 0.1842, 0, 0.475], ["F", "4i", 0.2153, 0, 0.2673], ["F", "4i", 0.3717, 0, 0.5463], ["F", "4i", 0.4052, 0, 0.3364], ["F", "4i", 0.4198, 0, 0.8174], ["F", "8j", 0.078, 0.1509, 0.6308], ["F", "8j", 0.1343, 0.2383, 0.0537], ["F", "8j", 0.1843, 0.3017, 0.8695], ["F", "8j", 0.1931, 0.321, 0.3064], ["F", "8j", 0.2037, 0.3657, 0.5931], ["F", "8j", 0.2329, 0.1233, 0.9382]], "relaxed_in": "r²SCAN+rVV10", "starting_structure": "a measured one from the Crystallography Open Database"}, "values": {"filled_shells": {"Pb 6s": {"electrons_per_atom": 1.9, "centre_eV": -3.72, "lower_mark_eV": -7.0, "upper_mark_eV": -0.2}, "Pb 6p": {"electrons_per_atom": 0.6, "centre_eV": -3.99, "lower_mark_eV": -6.5, "upper_mark_eV": -1.9}, "P 3p": {"electrons_per_atom": 0.8, "centre_eV": -5.83, "lower_mark_eV": -6.2, "upper_mark_eV": -5.2}, "Xe 5p": {"electrons_per_atom": 4.6, "centre_eV": -2.09, "lower_mark_eV": -5.5, "upper_mark_eV": -0.4}, "F 2p": {"electrons_per_atom": 5.5, "centre_eV": -2.77, "lower_mark_eV": -5.8, "upper_mark_eV": -0.7}}, "shares_within_0.3_eV_of_the_valence_band_top_percent": {"F 2p": 50, "Xe 5p": 32, "Pb 6s": 16, "the rest": 2}, "shares_within_0.3_eV_of_the_conduction_band_bottom_percent": {"Xe 5p": 56, "F 2p": 28, "Pb 6p": 8, "the rest": 7}, "shares_of_the_highest_filled_state_percent": {"F 2p": 50, "Xe 5p": 28, "Pb 6s": 20, "the rest": 2}, "shares_of_the_lowest_empty_state_percent": {"Xe 5p": 56, "F 2p": 24, "Pb 6p": 11, "the rest": 8}}, "ground_state": {"method": "r²SCAN+rVV10", "program": "our DFT code", "energy_above_hull_meV_per_atom": 0, "magnetic_order": "none"}, "notes_on_the_results": {"notes": ["The remaining notes are on the crystal's structure and ground state.", "The ground state's band edges weren't searched for again with spin–orbit coupling, so its gap with that may be too wide."]}, "run_times": {"this_property": ["Our DFT code, r²SCAN+rVV10 single point with density of states (48 atoms, 3×3×3 k-mesh, 294-point k-mesh for the density of states): 2.7 min on 16 vCPUs (AMD EPYC)."]}}